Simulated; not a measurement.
{"formula": "KLaFe(CN)6", "space_group": "P-31c", "property": "Seebeck coefficient against doping and temperature", "of": {"carriers": "holes"}, "method": {"name": "Boltzmann equation at a constant relaxation time, on HSE06's bands with spin–orbit coupling, as our own script fitted them to its levels and r²SCAN's", "program": "The DFT code and BoltzTraP2 26.3.1", "known_error": "In our only tests with gaps over 1 eV in r²SCAN, on three oxides and TiCoSb, whose gaps reach 2.2 eV, it fell short of all 14 measured coefficients, typically by a third."}, "notes": ["BoltzTraP2 interpolated the bands from 12 k-points that symmetry leaves distinct, and misses further points near the edges by about 5 meV.", "Each mass is that of one parabolic band with as many holes and the same conductivity or Seebeck coefficient.", "The values without an axis are for grains of all orientations side by side.", "While one sign of carrier conducts, the coefficient depends on how the relaxation time changes with energy, and not on its length. The second set of values has scattering in proportion to the density of states, which in doped crystals missed measurements by more, nearly always falling short, and sometimes had the wrong sign.", "The highest power factor is sought among the dopings of 10¹⁷ to 10²¹ per cm³ that give the coefficient the carriers' own sign, and leave the Fermi level within 0.5 eV of the gap.", "Doping only moves the Fermi level in the static crystal's bands, which is crude at 10²¹ per cm³. Phonon drag and polarons are left out, and whether the crystal can be so doped or so heated isn't calculated.", "The remaining notes are on the crystal's structure and ground state.", "The gap in r²SCAN is typically 20 to 30% too narrow, by our tests."], "caution": "Some of these results are doubtful; see the notes after them.", "structure": {"cell": {"a": 7.164, "c": 12.322}, "sites": [["K", "2c", "1/3", "2/3", 0.25], ["La", "2d", "2/3", "1/3", 0.25], ["Fe", "2b", 0, 0, 0], ["C", "12i", 0.0225, 0.2246, 0.5871], ["N", "12i", 0.038, 0.3666, 0.6411]], "relaxed_in": "r²SCAN", "starting_structure": "a measured one from the Crystallography Open Database"}, "values": {"seebeck_coefficient_microvolt_per_K": null}, "ground_state": {"method": "r²SCAN", "program": "dft", "energy_above_hull_meV_per_atom": 131, "magnetic_order": "none"}, "notes_on_the_results": {"notes": ["The fit to HSE06's levels misses by more than our check allows. So the figures are only a guide, and aren't counted as this crystal's values.", "The holes are so heavy that they may hop rather than move in bands, which the calculation assumes.", "The bands are r²SCAN's, corrected by a fit to HSE06's own levels at 14 k-points. Near the edges the fit misses a point that is left out of it by about 37 meV, on average.", "The bands have a gap of 5.15 eV, against a gap of 3.76 eV in r²SCAN with spin–orbit coupling. HSE06 places f bands only roughly, so these results would be unreliable if the narrow f bands of La lay near a band edge, which this calculation doesn't tell.", "Within 0.3 eV of their top, the valence bands have maxima at M (one valley), at M (one valley, 0.07 eV lower), at L (one valley, 0.15 eV lower), at a point near k = (0.67, −0.33, 0.44) (2 valleys, 0.16 eV lower) and further off at other points. Here k is in the reciprocal axes of the conventional cell. Near the conduction band's bottom the fit misses one of HSE06's own levels by 70 meV. Valleys with a barrier of under 15 meV between them count as one."]}, "run_times": {"this_property": ["r²SCAN+SOC single point with band energies, 4 runs (30 atoms, 32 k-points): from 19 s (bands at 4 k-points) to 60 s (bands at 32 k-points) on 16 vCPUs (Intel Xeon), summing to 2.4 min.", "Gaussian-process model of a hybrid's correction to the bands, 3 runs: 1 to 2 s each on 4 vCPUs (Intel Xeon), summing to 5 s.", "HSE06+SOC single point with band energies, 2 runs (30 atoms, 12 k-points, bands at 5 k-points, light settings): 3.9 to 7.0 min each on 32 vCPUs (Intel Xeon).", "BoltzTraP2, band interpolation and Boltzmann transport (30 atoms, 24 bands, 12 irreducible k-points): 5 s on 4 vCPUs (Intel Xeon).", "BoltzTraP2, band interpolation and search for valleys (30 atoms, 24 bands, 12 irreducible k-points): 4 s on 4 vCPUs (Intel Xeon).", "Together these used 6.4 vCPU-hours."]}}